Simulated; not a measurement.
{"formula": "RuIn3", "space_group": "P4_2/mnm", "property": "sound speeds, the Debye temperature, and rough estimates of the thermal conductivity", "method": {"name": "Christoffel's equation for sound, starting from the crystal as relaxed in PBEsol", "program": "dft", "run_in": "PBEsol", "by_quantity": ["Debye temperature, longitudinal speed of sound, transverse speed of sound: PBEsol, from the elastic constants"], "in_general": "The elastic constants, from strained cells in the ground state's own method, give the speeds and the Debye temperature. Cahill's model gives the conductivity of a glass, and Slack's formula a rough one for the crystal, with no scattering calculated and the anharmonicity guessed from Poisson's ratio. In our test on 51 measured crystals, with r²SCAN's elastic constants, Slack's was typically off by a factor of 2.6, either way. The ground state's own program gives the stresses. Our own scripts fit the elastic constants to them, and apply the published formulas."}, "values": {"longitudinal_sound_speed_of_a_polycrystal_in_km/s": 4.48, "shear_sound_speed_of_a_polycrystal_in_km/s": 2.53, "Debye_mean_of_the_sound_speeds_in_km/s": 2.8, "highest_sound_speed_in_any_direction_in_km/s": 4.71, "lowest_sound_speed_in_any_direction_in_km/s": 2.05, "acoustic_impedance_of_a_polycrystal_in_MRayl": 37.6, "Debye_temperature_from_the_elastic_constants_in_K": 297, "least_lattice_thermal_conductivity_at_300_K_by_Cahill's_model_in_W/(m_K)": 0.63, "lattice_thermal_conductivity_at_300_K_by_Slack's_formula_in_W/(m_K)": 5.5}, "structure": {"cell": {"a": 6.983, "c": 7.234}, "sites": [["Ru", "4f", 0.1539, 0.1539, 0], ["In", "4c", 0, 0.5, 0], ["In", "8j", 0.3438, 0.3438, 0.2626]], "relaxed_in": "PBEsol", "starting_structure": "a calculated one from the Materials Project"}, "notes_on_the_results": {"notes": ["Sound, from the elastic constants by the DFT code's PBEsol: in a polycrystal 4.48 km/s lengthwise and 2.53 in shear, from a bulk modulus of 96.6 GPa, a shear modulus of 53.8 GPa and a density of 8.39 g/cm³. Its acoustic impedance is 37.6 MRayl.", "The three waves' speeds in km/s are 4.48, 2.83 and 2.74 along a; 3.82, 2.83 and 2.83 along c. Over all directions they range from 2.05 to 4.71.", "Debye temperature: 297 K, from a mean speed of 2.80 km/s, which is over the single crystal's directions and weights the slowest waves most.", "Cahill's model gives 0.63 W/(m K) at 300 K for the conductivity that its lattice would have as a glass, which is roughly the least that it could have.", "Slack's formula gives 5.5 W/(m K) at 300 K, for 16 atoms in the primitive cell and a Grüneisen parameter of 1.58, which is only guessed from Poisson's ratio, 0.27. No scattering of phonons was calculated."]}, "run_times": {"this_calculation": ["PBEsol relaxation in a fixed cell for the elastic constants, 4 runs (16 atoms, 10×10×10 k-mesh): from 1.7 min (3 steps) to 3.8 min (4 steps) on 16 vCPUs (AMD EPYC), summing to 10 min."]}}